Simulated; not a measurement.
{"formula": "AuVS2", "space_group": "P6_3/mmc", "property": "effective masses", "method": {"name": "r²SCAN without spin–orbit coupling or phonons, as the bare bands' conductivity masses, averaged over each edge's carriers at 300 K", "program": "The DFT code and BoltzTraP2 26.3.1", "known_error": "We have no test on magnets, whose masses depend strongly on the functional."}, "notes": ["A carrier's mass is the harmonic mean over directions.", "The distance to the next band is the least at one k-point, among the states within 0.1 eV of the edge.", "The masses are averaged over magnetic domains.", "Spin–orbit coupling on its heavy atoms can change the masses markedly.", "The moments are held in their order, which a real crystal may have lost at 300 K. Another order, even of nearly the same energy, can halve or double a heavy mass.", "The remaining notes are on the crystal's structure and ground state.", "The ground state leaves out spin–orbit coupling, which may narrow its gap.", "r²SCAN can choose the wrong magnetic order, or give one to a crystal that really has none."], "caution": "Some of these results are doubtful; see the notes after them.", "structure": {"cell": {"a": 3.252, "c": 14.995}, "sites": [["Au", "2a", 0, 0, 0], ["V", "2c", "1/3", "2/3", 0.25], ["S", "4e", 0, 0, 0.1552]], "relaxed_in": "r²SCAN", "starting_structure": "a calculated one from the Alexandria database"}, "values": {"electron_mass_mₑ": 0.4, "electron_masses_by_direction_mₑ": {"in the ab plane": 0.71, "along c": 0.22}, "electron_density_of_states_mass_mₑ": 0.79, "effective_density_of_conduction_states_at_300_K_per_cm3": 1.8e+19, "distance_to_the_next_conduction_band_of_its_spin_eV": 0.11, "hole_mass_mₑ": 1.8, "hole_masses_by_direction_mₑ": {"in the ab plane": 1.6, "along c": 2.4}, "hole_density_of_states_mass_mₑ": 4.8, "effective_density_of_valence_states_at_300_K_per_cm3": 2.7e+20, "distance_to_the_next_valence_band_of_its_spin_eV": 0.0}, "ground_state": {"method": "r²SCAN", "program": "dft", "energy_above_hull_meV_per_atom": 0, "magnetic_order": "antiferromagnetic"}, "notes_on_the_results": {"notes": ["HSE06 puts a band edge in another valley, so the masses may differ from these.", "The gap of these bands, 0.19 eV, is well under HSE06's, 0.34, but HSE06 can overstate the gaps of such compounds, so either may be the nearer.", "The real crystal may be a metal, without these band edges.", "The magnetic cell is twice as large as the crystal's primitive cell. That folds the bands, so the next band can be the same one, brought from another wavevector.", "The remaining notes are on the crystal's structure and ground state.", "In its magnetic order, a distortion strains the crystal by up to 0.4% and shifts atoms by up to 0.02 Å, which is averaged out in the structure that is given.", "Calculated moments can open a gap as narrow as this crystal's in one that is really a metal, as r²SCAN's do in TaSe₂, though a real gap may also be wider.", "A further run with spin–orbit coupling ended with markedly other moments than the ground state's, which may or may not be the coupling's doing."]}, "run_times": {"this_property": ["r²SCAN single point with band energies, 7 runs (16 atoms, 216 k-points, spin-polarised): from 12 s (bands at 2 k-points) to 55 s (bands at 320 k-points) on 16 vCPUs (AMD EPYC), summing to 4.0 min.", "BoltzTraP2, band interpolation and Boltzmann transport (16 atoms, 8 bands, 748 irreducible k-points): 18 s on 4 vCPUs (Intel Xeon).", "Together these used 65 vCPU-minutes."]}}